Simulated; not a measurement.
{"formula": "Ce4CNCl2", "space_group": "P2/m", "property": "magnetic ground state among collinear orders", "method": {"name": "r²SCAN", "program": "dft", "known_error": "On compounds of Ce, Yb and the actinides in our tests, it told rightly whether a magnet has a net moment or is an antiferromagnet in 29 of 41, and gave moments to 30 of 43 that have no magnetic order. Its competing phases and elements may have used any of our builds. Put on one zero, their energies agreed within 0.13 meV per atom in nine of ten, but about one magnetic run in fifty ended in another state."}, "notes": ["The moments are spins alone, and a site's is that within a sphere whose radius is about 0.4 of its atom's shortest bond.", "A label such as Ce1 counts that element's sites, in the structure's order.", "r²SCAN leaves the 4f electron of trivalent Ce at the Fermi level, which can make an insulator a metal. A partly filled 4f shell has several states in r²SCAN, and a calculation can end in one that is up to 0.1 eV per atom above the lowest.", "r²SCAN can give a metal moments that are too large, or that the real one lacks, and can choose the wrong order.", "The moment on Ce is the spin alone, without the orbital moment, which opposes the spin and is usually larger."], "caution": "Some of these results are doubtful; see the notes after them.", "values": {"magnetic_order": "antiferromagnetic", "kind_of_order_is_decided_in_this_method": true, "net_moment_μB_per_formula_unit": 0.0, "site_moments_μB": {"Ce1": [0.87, -0.87], "Ce2": [0.82, -0.82]}, "list_of_orders": [{"order": "spins opposed in none of the Ce1–Ce1 pairs at 3.45 Å, all of the Ce1–Ce2 pairs at 3.48 Å, none of the Ce1–Ce1 pairs at 5.06 Å, none at 6.10 Å and none at 6.14 Å", "energy_meV_per_magnetic_atom": -9.5}, {"order": "the ground state's order (spins opposed in none of the Ce1–Ce1 pairs at 3.45 Å, half of the Ce1–Ce2 pairs at 3.48 Å, all of the Ce1–Ce1 pairs at 5.06 Å, all at 6.10 Å and all at 6.14 Å)", "energy_meV_per_magnetic_atom": -9.2}, {"order": "spins opposed in none of the Ce1–Ce1 pairs at 3.45 Å, all of the Ce1–Ce2 pairs at 3.48 Å, none of the Ce1–Ce1 pairs at 5.06 Å, all at 6.10 Å and all at 6.14 Å", "energy_meV_per_magnetic_atom": -9.1}, {"order": "spins opposed in all of the Ce1–Ce1 pairs at 3.45 Å, all of the Ce1–Ce2 pairs at 3.48 Å, all of the Ce1–Ce1 pairs at 5.06 Å, all at 6.10 Å and all at 6.14 Å", "energy_meV_per_magnetic_atom": -6.0}, {"order": "parallel spins", "energy_meV_per_magnetic_atom": 0}]}, "structure": {"cell": {"a": 6.391, "b": 3.708, "c": 7.483, "beta": 106.63}, "sites": [["Ce", "2m", 0.2729, 0, 0.8114], ["Ce", "2n", 0.2345, 0.5, 0.1929], ["C", "1a", 0, 0, 0], ["N", "1e", 0.5, 0.5, 0], ["Cl", "1f", 0, 0.5, 0.5], ["Cl", "1g", 0.5, 0, 0.5]], "relaxed_in": "r²SCAN", "starting_structure": "a calculated one from the Alexandria database"}, "ground_state": {"method": "r²SCAN", "program": "dft", "energy_above_hull_meV_per_atom": 0}, "notes_on_the_results": {"notes": ["By their coarse meshes of k-points, the list's energies can be several meV off.", "Spins are parallel out to 3.42 Å, and opposed in half of the Ce1–Ce2 pairs at 3.47 Å and in all of the Ce2–Ce2 pairs at 3.52 Å. The pairs that N or Cl bridges at over 140° are Ce–N–Ce at 5.05 Å (180°), 2/3 opposed; and Ce–Cl–Ce at 6.12 to 6.19 Å (180°), half opposed.", "This is the lowest state found from 35 collinear starts. The list's distances and energies, per Ce, are from rougher runs with fewer k-points, on the structure relaxed from parallel spins. With the two compared states relaxed and with the full k-points, this state lies 10.6 meV per Ce below parallel spins. The order that is lowest in the list ends 2.5 meV per Ce above this one. The list leaves out further states, from −8.2 up."]}}